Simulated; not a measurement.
{"formula": "NbNiB2", "space_group": "Pnma", "property": "Seebeck coefficient against doping and temperature", "of": {"carriers": "holes"}, "method": {"name": "Boltzmann equation at a constant relaxation time, on HSE06's bands with spin–orbit coupling, as our own script fitted them to its levels and r²SCAN's", "program": "The DFT code and BoltzTraP2 26.3.1", "known_error": "In our tests on five undoped semimetals at 300 K, it had the wrong sign in two, and missed the measured coefficients by 8 to 79 μV/K, while it gave another, Fe₂VAl, a false gap of about 1 eV. In later tests with the DFT code on ScAs and WSi₂, whose bands overlap by over 1 eV, it had the right signs, and missed their small coefficients by up to 7 μV/K. Our only test on a doped crystal whose bands overlap by over 0.1 eV in r²SCAN was Cu₃SbSe₄, which is really a semiconductor, and there it missed measured coefficients by up to 370 μV/K."}, "notes": ["Each mass is that of one parabolic band with as many holes and the same conductivity or Seebeck coefficient. Those are of the holes alone, and count the undoped crystal's own among them.", "The values without an axis are for grains of all orientations side by side.", "While one sign of carrier conducts, the coefficient depends on how the relaxation time changes with energy, and not on its length. The second set of values has scattering in proportion to the density of states, which in doped crystals missed measurements by more, nearly always falling short, and sometimes had the wrong sign. Among undoped semimetals it had the measured sign in CoSi, NbP, NbAs, TaAs and ScAs, but on r²SCAN's bands not in Fe₂VAl.", "Doping only moves the Fermi level in the static crystal's bands, which is crude at 10²¹ per cm³. Phonon drag and polarons are left out, and whether the crystal can be so doped or so heated isn't calculated."], "caution": "Some of these results are doubtful; see the notes after them.", "structure": {"cell": {"a": 5.997, "b": 3.125, "c": 8.159}, "sites": [["Nb", "4c", 0.1321, 0.25, 0.1326], ["Ni", "4c", 0.4997, 0.25, 0.885], ["B", "4c", 0.1724, 0.25, 0.8314], ["B", "4c", 0.2391, 0.25, 0.4233]], "relaxed_in": "r²SCAN", "starting_structure": "a calculated one from the Materials Project"}, "values": {"seebeck_coefficient_microvolt_per_K": null}, "ground_state": {"method": "r²SCAN", "program": "dft", "energy_above_hull_meV_per_atom": 0, "magnetic_order": "none"}, "notes_on_the_results": {"notes": ["The interpolation misses further points by about 16 meV, which is more than our check allows. So the figures are only a guide, and aren't counted as this crystal's values.", "The bands are r²SCAN's, corrected by a fit to HSE06's own levels at 54 k-points. Near the edges the fit misses a point that is left out of it by about 15 meV, on average.", "The bands have an overlap of 1.35 eV, against an overlap of 1.02 eV in r²SCAN with spin–orbit coupling. A narrow gap or an overlap can change much with the method, and these results with it. HSE06 was made self-consistent on a thin k-mesh, which can widen a narrow gap by about 0.05 eV.", "Within 0.3 eV of their top, the valence bands have maxima at a point near k = (0, 0.46, 0.44) (4 valleys) and at a point near k = (0, 0.25, 0) (2 valleys, 0.19 eV lower). Here k is in the reciprocal axes of the conventional cell. Valleys with a barrier of under 15 meV between them count as one.", "BoltzTraP2 interpolated the bands from 814 k-points that symmetry leaves distinct, and misses further points in and around the overlap by about 16 meV.", "If the real crystal has a gap, even HSE06 may leave it too narrow or closed, since the structure was relaxed without one, which can move the bonds that set it.", "The undoped crystal's own electrons and holes change the coefficient by 10 μV/K or more up to 10²¹ per cm³ at 300 K, up to 10²¹ at 600 K and up to 10²¹ at 900 K, and the second set's often at heavier doping and lower temperature too. Those values hang on the overlap, and on giving electrons and holes the same relaxation time.", "The undoped values hang on the overlap, and the coefficient above all on the assumption that electrons and holes have the same relaxation time. At 300, 600 and 900 K the two sets disagree even in its sign, so the bands alone don't settle it.", "The highest power factor is sought among the dopings of 10¹⁷ to 10²¹ per cm³ that give the coefficient the carriers' own sign, and leave the Fermi level within 0.5 eV of the overlap. At 300, 600 and 900 K it is still rising at one of those limits. At 300, 600 and 900 K its coefficient is under 100 μV/K in size, so the carriers' own conduction of heat would leave a poor thermoelectric."]}, "run_times": {"this_property": ["r²SCAN+SOC single point with band energies, 14 runs (16 atoms, 360 k-points): from 22 s (bands at 12 k-points) to 40 s (bands at 86 k-points) on 16 vCPUs (AMD EPYC), summing to 7.7 min.", "Gaussian-process model of a hybrid's correction to the bands, 4 runs: 2 s each on 4 vCPUs (Intel Xeon), summing to 8 s.", "HSE06+SOC single point with band energies, 3 runs (16 atoms, 30 k-points, light settings): from 5.2 min (bands at 12 k-points) to 9.6 min (bands at 18 k-points) on 16 vCPUs (AMD EPYC), summing to 23 min.", "BoltzTraP2, band interpolation and Boltzmann transport (16 atoms, 16 bands, 814 irreducible k-points): 31 s on 4 vCPUs (Intel Xeon).", "BoltzTraP2, band interpolation and search for valleys (16 atoms, 16 bands, 814 irreducible k-points): 24 s on 4 vCPUs (Intel Xeon).", "Together these used 8.4 vCPU-hours."]}}